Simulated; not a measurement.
{"conductor": "Ti (hcp)", "boundary": "(30-32)[1-210] symmetric tilt boundary", "disorientation_deg": 40, "series": ["The resistance of grain boundaries in Ti (hcp): symmetric tilt about [1-210]", "The resistance of grain boundaries in Ti (hcp): twins by 180° about the boundary's normal", "The resistance of the (30-32)[1-210] symmetric tilt boundary in hcp conductors"], "method": "Landauer transmission at zero bias between two semi-infinite perfect crystals, from plane-wave PAW DFT in our DFT code, in r²SCAN, PBEsol and LAK (the meta-GGA of Lebeda, Aschebrock and Kümmel), all on one structure. The junction's potential comes from a slab of 142 atoms, with about 15 Å or more of each crystal, k-points that span 38 Å or more, a Gaussian smearing of 0.1 eV and no search for lower electronic states. Each crystal's potential comes from a bulk run of its own. The plane waves fade out smoothly around 360 eV in r²SCAN, 330 eV in PBEsol and 570 eV in LAK. The conductance per area, G, is averaged over the electrons' energies at 300 K, with the atoms at rest, and is summed over 367 inequivalent k-points in r²SCAN, which the program refined. With G₁ and G₂ the perfect crystals' ballistic conductances, the specific resistance is 1/G − (1/G₁ + 1/G₂)/2, a formula that takes the arriving electrons' directions to be randomised. 1 fΩ m² is 10⁻¹⁵ Ω m². In r²SCAN, PBEsol and LAK we left out the program's second self-consistent run, at 300 K and on refined k-points.", "structure_found_by": "The clean boundary is flat, ordered and at 0 K. 4,947 trials on interatomic potentials, ranked by the learned potential PET-MAD, proposed its forms. r²SCAN relaxed the best in a periodic bicrystal, whose boundaries are about 13 Å apart, and this is the lowest that ended soundly, or the simplest that ties with it. It was then set between two perfect crystals at r²SCAN's lattice, which were held at the offset of that bicrystal's grains, and r²SCAN relaxed the 26 Å between them again, in a slab with about 7 Å or more of each.", "tests": "On 15 ordered grain boundaries in 11 conductors, 25 Å of each crystal in the slab changed the resistance by at most 0.5%. Relaxing a region about 10 Å thicker around each of those boundaries changed its resistance by at most 2%. As a second code, SIESTA with TBtrans repeated 200 of our smaller ordered boundaries in PBEsol, on the same structures and by the same formula. Of those, 95 had a guest, and 183 were drawn at random. It gave no result on 2 more. Our DFT code's whole resistance differed from SIESTA's by a median 1.3%, and by at most 20%.", "lab_check": "This method missed its lab check. As a share of what measured polycrystals show for each boundary crossed, which is itself uncertain by up to twofold, the median resistance of clean coincidence boundaries was about 90% in Al, 20% in Cu and 20% in Ni. Against less certain measurements it was about 50% in Au and 80% in Mo. Aluminium's coherent twin resisted 9 times as much as in its one measurement, in each of two programs. Earlier studies by this method missed too, as real boundaries in bulk metals resisted more than the calculated ones.", "doubts": ["Some of these results are doubtful; see the notes after them."], "results": {"r²SCAN": {"specific_resistance_fOhm_m2": 1.99, "conductance_per_fOhm_m2": 0.2747, "perfect_crystal's_ballistic_conductance_per_fOhm_m2": 0.606, "percent_of_channels_reflected": 54.6, "program's_estimate_of_the_k_sum's_error_in_the_conductance_percent": 0.7}, "PBEsol": {"specific_resistance_fOhm_m2": 1.78, "conductance_per_fOhm_m2": 0.2981, "perfect_crystal's_ballistic_conductance_per_fOhm_m2": 0.634, "percent_of_channels_reflected": 53.0, "program's_estimate_of_the_k_sum's_error_in_the_conductance_percent": 0.7}, "LAK": {"specific_resistance_fOhm_m2": 2.33, "conductance_per_fOhm_m2": 0.248, "perfect_crystal's_ballistic_conductance_per_fOhm_m2": 0.588, "percent_of_channels_reflected": 57.8, "program's_estimate_of_the_k_sum's_error_in_the_conductance_percent": 0.7}}, "range_across_methods_as_percent_of_their_mean": 27.2, "resistivity_that_one_such_boundary_across_a_line_every_10_nm_would_add_uOhm_cm": {"r²SCAN": 19.9, "PBEsol": 17.8, "LAK": 23.3}, "copper_calculated_likewise": {"boundary": "Σ5 (210)[001] symmetric tilt boundary", "specific_resistance_fOhm_m2": {"r²SCAN": 0.142, "PBEsol": 0.14, "LAK": 0.146}, "this_boundary's_over_that": {"r²SCAN": 14, "PBEsol": 13, "LAK": 16}}, "the_boundary": {"about": "In r²SCAN, for the clean boundary in the periodic bicrystal. A bond joins atoms within 3.52 Å. An atom is disturbed if its neighbours lie, as a root mean square, over a tenth of the shortest bond from their places in either grain. The grains are distorted even in their middles, so the bicrystal's two boundaries interact. ", "lattice_constants_A": [2.936, 2.936, 4.638], "energy_J_m2": 0.626, "excess_volume_A3_per_A2": -0.02, "repeat's_area_A2": 43.5, "the_boundary's_plane_is": "a glide plane", "disturbed_atoms_per_nm2": 32.2, "net_bonds_missing_per_nm2": 9.2, "shortest_distances_A": {"bicrystal": {"Ti–Ti": 2.61}, "bulk": {"Ti–Ti": 2.87}}}, "its_electrons": {"method": "r²SCAN", "percent_reflected_at_0.15_eV_below_the_Fermi_level_at_it_and_0.15_eV_above": [49, 55, 60]}, "structure": {"repeat_in_the_plane_A": [[2.9357, 0.0, 0.0], [0.0, 14.8149, 0.0]], "lower_crystal": {"fills_the_heights_below_A": -0.409, "vectors_A": [[-2.9357, 0.0, 0.0], [0.0, -14.8149, 0.0], [1.4679, 5.2292, 0.796]], "atoms_A": [["Ti", 0.734, 2.469, 6.357], ["Ti", 2.202, 0.582, 7.949]]}, "atoms_between_A": [["Ti", 2.202, 7.555, 0.004], ["Ti", 0.734, 5.094, -0.007], ["Ti", 0.734, 12.759, 0.779], ["Ti", 2.202, 10.298, 0.795], ["Ti", 2.202, 3.206, 1.57], ["Ti", 0.734, 0.721, 1.567], ["Ti", 0.734, 8.424, 2.425], ["Ti", 2.202, 5.974, 2.398], ["Ti", 2.202, 13.623, 3.144], ["Ti", 0.734, 11.156, 3.19], ["Ti", 0.734, 4.088, 3.952], ["Ti", 2.202, 1.596, 3.925], ["Ti", 2.202, 9.289, 4.854], ["Ti", 0.734, 6.852, 4.826], ["Ti", 0.734, 14.495, 5.491], ["Ti", 2.202, 12.023, 5.57], ["Ti", 0.734, 2.459, 6.274], ["Ti", 2.202, 4.963, 6.344], ["Ti", 0.734, 10.154, 7.29], ["Ti", 2.202, 7.734, 7.293], ["Ti", 2.202, 0.562, 7.815], ["Ti", 0.734, 12.889, 7.911], ["Ti", 2.202, 3.337, 8.617], ["Ti", 0.734, 5.806, 8.74], ["Ti", 2.202, 11.062, 9.669], ["Ti", 0.734, 8.573, 9.87], ["Ti", 0.734, 1.492, 10.166], ["Ti", 2.202, 13.897, 10.177], ["Ti", 0.734, 3.926, 11.026], ["Ti", 2.202, 6.287, 11.137], ["Ti", 0.734, 12.285, 11.934], ["Ti", 2.202, 9.848, 12.166], ["Ti", 0.734, 0.22, 12.494], ["Ti", 0.734, 7.627, 12.933], ["Ti", 2.202, 2.44, 13.261], ["Ti", 0.734, 4.878, 13.493], ["Ti", 2.202, 13.694, 14.29], ["Ti", 0.734, 11.334, 14.401], ["Ti", 2.202, 6.49, 15.25], ["Ti", 0.734, 8.9, 15.261], ["Ti", 0.734, 1.165, 15.557], ["Ti", 2.202, 3.655, 15.758], ["Ti", 0.734, 13.214, 16.687], ["Ti", 2.202, 10.744, 16.81], ["Ti", 0.734, 5.481, 17.516], ["Ti", 2.202, 7.969, 17.612], ["Ti", 2.202, 0.326, 18.134], ["Ti", 0.734, 2.747, 18.136], ["Ti", 2.202, 12.371, 19.083], ["Ti", 0.734, 9.866, 19.152], ["Ti", 2.202, 4.616, 19.857], ["Ti", 0.734, 7.087, 19.936], ["Ti", 0.734, 14.259, 20.601], ["Ti", 2.202, 1.882, 20.573], ["Ti", 2.202, 9.004, 21.502], ["Ti", 0.734, 11.496, 21.475], ["Ti", 0.734, 3.749, 22.237], ["Ti", 2.202, 6.215, 22.282], ["Ti", 2.202, 13.381, 23.029], ["Ti", 0.734, 1.017, 23.002], ["Ti", 0.734, 8.129, 23.86], ["Ti", 2.202, 10.613, 23.857], ["Ti", 2.202, 2.891, 24.632], ["Ti", 0.734, 5.352, 24.648], ["Ti", 0.734, 12.501, 25.434], ["Ti", 2.202, 0.148, 25.422]], "upper_crystal": {"fills_the_heights_above_A": 25.836, "vectors_A": [[2.9357, 0.0, 0.0], [0.0, 14.8149, 0.0], [-1.4679, -5.2292, 0.796]], "atoms_A": [["Ti", 2.202, 12.346, 19.07], ["Ti", 0.734, 14.233, 20.662]]}}, "notes_on_the_results": {"doubts": ["The bicrystal in which it was searched was distorted even in its grains' middles, so thicker grains may have another form."]}, "run_times": ["r²SCAN relaxation between two leads, in our DFT code (102 atoms): 17 s on one H100.", "r²SCAN transmission in our DFT code (142 atoms): 61 s on one H100.", "PBEsol transmission in our DFT code (142 atoms): 86 s on one H100.", "LAK transmission in our DFT code (142 atoms): 97 s on one H100."]}